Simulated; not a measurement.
{"formula": "Cu2SiSe3", "space_group": "Cc", "property": "band gap's change with temperature", "method": {"name": "the non-adiabatic theory of Allen, Heine and Cardona, with r²SCAN's electrons and harmonic phonons from displaced atoms in a supercell, and a learned potential's thermal expansion", "program": "VASP 6.6.1, with our DFT code for the Born charges, the electronic permittivity and the expansion's effect on the gap; UPET 0.3.1 for the learned potentials; phonopy 4.13.0 to test the phonons; and our own scripts for the force constants, the longest polar waves, Fröhlich's estimate and the expansion", "known_error": "In our tests on tetrahedral group IV, III–V and II–VI semiconductors, 12 slopes near 300 K were typically 12% off measurement, mostly too gentle, and 15 zero-point shifts 40% off (most against the values in Miglio et al., arXiv:2011.12765), mostly too large in size, but other crystals may err far more: in LiH the method missed nearly all of the gap's measured fall from 0 to 300 K."}, "notes": ["Each shift, and each change of the cell, is from the static crystal, whose atoms are at rest. A band edge's shift is positive upward in energy. The edges' wave vectors are the ground state's, and a real or warm crystal may order its valleys otherwise. Excitons, spin–orbit coupling and the phonons' anharmonicity are left out.", "The thermal expansion is by the quasi-harmonic approximation to first order, in the learned potential PET-OMAD, on a structure that the potential relaxed and DFT didn't. Its strains are put on the cell that is given, and DFT gives their effect on the gap.", "Such potentials' expansions are typically 10 to 20% off measurement, and sometimes far more, and they often err on which axis expands more.", "The phonons were calculated in one supercell, of 96 atoms and with one wave vector for its electrons, and interpolated to a mesh of 12×12×12, with a correction for longer polar waves.", "The interpolation has the atoms' dipoles but not their quadrupoles, which overstates the piezoelectric coupling to sound, and can steepen the gap's fall by a few hundredths of a meV/K.", "The real gap of some compounds of Cu widens with warming. If this is such a crystal, even the slope's sign may be wrong. After our tests, and with our DFT code, this method gave PbTe +0.03 meV/K in all and −0.08 at a fixed lattice, against a measured +0.3 to +0.5 (quoted in arXiv:1809.02643).", "Fröhlich's binding, αħω, is what the field of the polar phonons alone would give a carrier at its band edge, and is only for comparison. Its mass is the square of the mean of √m over directions and over the edge's bands, a polar phonon's energy from the edge.", "The gap at 300 K is the ground state's gap plus the shift, so it has that gap's error.", "The remaining notes are on the crystal's structure and ground state.", "r²SCAN puts Cu's and Ag's filled d levels too high, so such a compound's gap is typically 0.6 to 1.1 eV too narrow, and can close."], "values": {"slope_at_300_K_meV_per_K": -0.25, "zero_point_shift_meV": -61, "shift_at_300_K_meV": -105, "change_from_0_to_300_K_meV": -44, "band_gap_at_300_K_in_r²SCAN_eV": 0.58, "by_vibrations_at_a_fixed_lattice": {"slope_at_300_K_meV_per_K": -0.13, "zero_point_shift_meV": -37, "shift_at_300_K_meV": -58}, "by_thermal_expansion": {"slope_at_300_K_meV_per_K": -0.12, "zero_point_shift_meV": -25, "shift_at_300_K_meV": -47}, "valence_edge_at_a_fixed_lattice": {"at": "Γ", "slope_at_300_K_meV_per_K": -0.05, "zero_point_shift_meV": 8, "shift_at_300_K_meV": -9}, "conduction_edge_at_a_fixed_lattice": {"at": "Γ", "slope_at_300_K_meV_per_K": -0.18, "zero_point_shift_meV": -29, "shift_at_300_K_meV": -67}, "frohlich_coupling": {"hole": 0.24, "electron": 0.11}, "frohlich_binding_meV": {"hole": 8, "electron": 4}, "frohlich_mass_m_e": {"hole": 0.6, "electron": 0.13}, "mean_electronic_permittivity": 10.3, "mean_static_permittivity": 12.3, "mean_polar_phonon_meV": 33, "mean_phonon_meV": 22, "rms_displacement_along_one_axis_pm": {"Si": {"0 K": 4.9, "300 K": 9.1}, "Cu": {"0 K": 5.4, "300 K": 13.0}, "Se": {"0 K": 4.2, "300 K": 9.7}}, "volume_change_in_a_learned_potential_percent": {"0 K": 0.54, "300 K": 1.09}, "axes_change_at_300_K_in_a_learned_potential_percent": {"a": 0.53, "b": 0.14, "c": 0.4}}, "structure": {"cell": {"a": 6.676, "b": 11.727, "c": 6.681, "beta": 108.48}, "sites": [["Cu", "4a", 0, 0.0867, 0], ["Cu", "4a", 0.0088, 0.2548, 0.5013], ["Si", "4a", 0.0262, 0.4151, 0.0227], ["Se", "4a", 0.3828, 0.4152, 0.1217], ["Se", "4a", 0.3876, 0.0786, 0.143], ["Se", "4a", 0.3875, 0.2418, 0.6251]], "relaxed_in": "r²SCAN", "starting_structure": "a calculated one from the Materials Project"}, "ground_state": {"method": "r²SCAN", "program": "our DFT code", "energy_above_hull_meV_per_atom": 19, "band_gap_eV": 0.68, "magnetic_order": "none"}, "repeats": [{"of": "the gap with temperature", "report": ["The gap with temperature isn't repeated, since only one program here has this theory in r²SCAN."]}], "notes_on_the_results": {"notes": ["A second learned potential, PET-MAD, gives its own expansion, likewise of a structure that it relaxed, which moves the gap by −22 meV at 0 K and −43 meV at 300 K, with a slope of −0.111 meV/K.", "Halving that mesh moves the shifts at 0 and 300 K by 5 and 3 meV, and the slope by 0.01 meV/K.", "In VASP's runs for the vibrations, the gap between the wave vectors of the ground state's edges is 0.69 eV before any shift."]}, "run_times": {"this_property": ["Our DFT code, r²SCAN single point, 8 runs (12 atoms, 180 k-points): 43 to 49 s each on 4 vCPUs (AMD EPYC), summing to 6.0 min.", "Our DFT code, r²SCAN DFPT permittivity and Born charges with their ground state (12 atoms, 180 k-points, further k-points of its own for the field's response): 4.4 min on 16 vCPUs (AMD EPYC).", "The learned potential PET-OMAD, relaxation, and quasi-harmonic phonons in supercells (12-atom unit cell): 2.2 min on 4 vCPUs (Intel Xeon).", "Our DFT code, r²SCAN single point with band energies, 7 runs (12 atoms, 96 k-points, bands at 44 k-points): 11 to 16 s each on 16 vCPUs (AMD EPYC), summing to 99 s.", "Our DFT code, r²SCAN single point with band energies, 3 runs (12 atoms, 96 k-points, bands at 5 k-points): 23 to 26 s each on 4 vCPUs (AMD EPYC), summing to 75 s.", "The learned potential PET-MAD, relaxation, and quasi-harmonic phonons in supercells (12-atom unit cell): 3.2 min on 4 vCPUs (Intel Xeon)."]}}